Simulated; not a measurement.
{"material": "amorphous SiO₂/largely crystalline HfO₂ with an oxide layer of 75% Be and 25% Sc", "family": "dipole layers between amorphous silica and largely crystalline hafnia", "design": {"dopant": "Sc", "codopant": "Be", "share": 75}, "added_cations_1e14_per_cm2": {"Be": 5.44, "Sc": 1.81}, "method": "Learned potentials made this structure. NEP89 quenched the two films, and PET-MAD relaxed them, and then, with every mass set to 25 u, melted the middle of the stack at 5000 K, held it at 3200 K for 4.5 ps, cooled it to 1400 K in 9 ps and then to 100 K, and relaxed it. r²SCAN at 500 eV (PAW, Γ point, dipole correction) then relaxed it for up to 12 steps, towards 0.12 eV/Å. Atoms tagged 0 stayed where the potentials put them, and those tagged 2 moved as one body. The undoped stacks' and crystalline oxides' values were calculated beforehand in the DFT code, with the same PAW files. A threshold shift is the vacuum step of a blank, which is the same stack with a layer of HfO₂, less this stack's.", "check_against_measurements": "This method missed its check: for six elements, differences between mean shifts were 0.32 V off, where 0.25 was allowed and predicting no change gives 0.44. That supports a large change's direction, and not its size. The other quantities are unchecked. No measured shift was compared for Be. Measured with Sc alone, in other stacks: −0.05 V for a whole film of its oxide, with fixed charge taken out (Adachi et al., ECS Transactions 11(4), 157, 2007).", "limits": "There is no silicon channel, gate metal or fixed charge, and the layer was put at the interface by hand. The potentials have no explicit long-range electrostatics. PET-MAD's energies favour large dipoles more than r²SCAN's do, so it probably exaggerates differences between layers. The slab's free faces can set its gap. The melt's height is fixed by an assumed volume for each oxide, which the added thickness mostly repeats.", "note": "This is one small glass. Its step scatters from glass to glass by 0.6 to 1.2 V, depending on the layer, so only the mean of many is a prediction. A state's shares are as the DFT code divides it among the atoms, and another division would give other shares.", "zero_of_the_shifts": "The blank only adds HfO₂ to HfO₂, which should shift nothing, yet its vacuum step lies 0.26 ± 0.05 V from that of the stack with no layer, for an unknown cause. So the zero of these shifts is unsure by about that much, and those from the blank were mostly more negative than the measured ones.", "threshold_shift_of_all_cells_V": {"mean": 0.051, "standard_error": 0.065, "cells": 128, "mean_from_the_stack_with_no_layer": 0.316}, "r2SCAN": {"vacuum_step_hafnia_less_silica_eV": -1.633, "slab_gap_eV": 3.859, "highest_filled_state_shares": {"O": 0.95, "Si": 0.04, "Hf": 0.0, "Sc": 0.0, "Be": 0.01}, "lowest_empty_state_shares": {"O": 0.38, "Si": 0.0, "Hf": 0.61, "Sc": 0.01, "Be": 0.0}, "threshold_shift_V": -0.189, "largest_force_left_eV_per_angstrom": 0.095, "dopants": {"Be": {"effective_coordination_number": 3.43, "oxygen_bond_angstrom": 1.604, "share_of_its_oxygens_on_Si": 0.47, "share_of_its_oxygens_on_Hf": 0.74}, "Sc": {"effective_coordination_number": 5.0, "oxygen_bond_angstrom": 2.088, "share_of_its_oxygens_on_Si": 0.0, "share_of_its_oxygens_on_Hf": 1.0}}, "Si_O_Si_bridges": 41, "oxygens_on_one_Si": 14, "O_O_bonds": 0}, "structure_from_the_learned_potentials": {"cell_angstrom": [10.5, 10.5, 28.0], "elements": "O O Si O O O O O O Si Si Si Si O O Si O Si O O O Si Si O O Si O O Si O O O O Si O Si Si O O Si O O O O O O O O Si O O O Si O O O O Si Si Si Si O Si Si O O O O O Si O O Hf O O Hf O Hf Hf O O O Hf Hf O O Hf O Hf O Hf O O O Hf O Hf O O O O O Hf O O O O O O O O O O O O O O O O Hf O O Hf Hf O O O Hf O O Hf Hf O O O Hf O O Hf Hf O Hf Hf Hf Sc O Be O O O Sc Be O O Be Be O Be O Be O", "tags": "11001001010010001110111011101010100111100110100101100101011000010011101021212121212121112222221211111221222211121111211111121122221122221221212211111111111111111", "positions_angstrom": [[1.019, 2.203, 10.564], [4.323, 8.436, 9.968], [0.344, 5.976, 6.258], [9.718, 9.804, 5.447], [1.936, 6.611, 10.755], [4.152, 6.838, 7.945], [7.251, 0.693, 5.331], [0.155, 5.488, 14.202], [0.529, 8.757, 7.565], [6.068, 1.127, 10.915], [0.458, 9.596, 8.938], [3.5, 6.407, 6.518], [4.107, 3.056, 9.306], [6.832, 5.11, 6.808], [0.654, 3.058, 7.99], [5.507, 4.121, 6.677], [6.758, 0.103, 9.811], [9.319, 8.598, 11.241], [8.1, 5.334, 9.259], [6.113, 8.684, 7.951], [2.918, 2.142, 8.691], [2.928, 5.392, 11.238], [7.586, 6.093, 10.546], [4.323, 5.068, 6.061], [10.317, 10.193, 14.036], [1.711, 8.161, 11.218], [3.466, 5.488, 15.362], [5.189, 3.599, 8.185], [1.316, 2.022, 9.026], [5.562, 2.706, 5.805], [7.185, 5.157, 11.79], [8.28, 10.356, 7.534], [7.08, 2.166, 11.652], [6.818, 10.139, 8.218], [4.544, 0.043, 5.415], [8.067, 2.213, 12.934], [4.736, 4.517, 15.19], [5.587, 0.156, 12.158], [9.592, 9.294, 9.803], [5.759, 1.071, 5.968], [3.595, 9.379, 7.565], [5.692, 8.217, 12.203], [4.914, 2.061, 10.31], [9.48, 6.137, 7.188], [7.857, 0.931, 13.96], [8.721, 3.647, 7.538], [3.735, 7.748, 5.556], [1.666, 9.107, 9.909], [0.486, 8.895, 5.931], [3.379, 4.291, 10.125], [6.258, 6.83, 10.024], [1.92, 6.02, 6.736], [4.563, 8.34, 8.369], [10.367, 3.95, 12.138], [1.916, 9.595, 5.486], [4.274, 6.199, 11.62], [0.292, 7.362, 5.362], [5.098, 7.404, 10.964], [7.224, 5.069, 13.396], [8.717, 0.44, 6.063], [3.476, 9.358, 5.937], [0.119, 4.393, 5.779], [10.071, 3.192, 6.774], [0.883, 4.338, 13.283], [9.642, 1.796, 6.061], [0.574, 0.648, 8.561], [2.784, 8.724, 12.324], [9.477, 1.607, 12.354], [7.953, 3.634, 13.719], [8.234, 5.179, 7.675], [8.35, 9.496, 12.226], [5.866, 0.78, 7.564], [6.732, 5.962, 21.142], [5.319, 10.094, 16.649], [4.983, 7.076, 20.851], [2.464, 2.227, 15.526], [6.73, 4.589, 22.614], [4.953, 4.412, 18.578], [1.484, 3.298, 22.242], [5.72, 4.989, 14.001], [3.234, 4.59, 22.613], [7.889, 6.43, 14.056], [8.483, 8.549, 22.238], [9.927, 6.555, 15.593], [1.486, 9.804, 20.656], [0.259, 8.328, 11.953], [7.158, 10.496, 15.683], [2.089, 3.136, 17.224], [3.232, 5.962, 21.14], [3.232, 9.839, 22.614], [10.233, 0.716, 21.138], [10.233, 4.592, 22.615], [3.233, 2.148, 22.669], [6.733, 7.398, 22.667], [1.505, 10.012, 18.363], [1.484, 4.553, 20.658], [1.453, 9.757, 14.834], [9.894, 3.345, 18.142], [7.034, 1.846, 16.366], [0.057, 8.571, 18.237], [8.473, 5.792, 16.844], [8.481, 4.554, 20.66], [8.483, 3.298, 22.242], [5.664, 4.596, 16.593], [10.233, 2.15, 22.666], [3.232, 7.398, 22.665], [4.983, 1.827, 20.852], [10.233, 7.401, 22.666], [0.963, 7.882, 15.43], [1.512, 0.444, 16.45], [3.494, 8.576, 15.046], [8.481, 9.803, 20.654], [7.2, 8.289, 18.497], [10.151, 0.574, 19.018], [6.579, 5.746, 18.916], [3.142, 0.539, 19.039], [8.482, 7.078, 20.851], [3.193, 5.363, 18.733], [6.992, 0.627, 19.036], [8.564, 4.774, 18.578], [6.406, 9.175, 14.16], [2.992, 0.472, 14.132], [1.238, 4.469, 18.38], [6.732, 0.713, 21.142], [0.987, 5.822, 16.852], [4.867, 2.537, 17.936], [10.232, 9.842, 22.608], [1.484, 8.549, 22.238], [4.982, 9.8, 20.657], [1.484, 1.83, 20.851], [6.735, 7.01, 17.185], [8.838, 9.371, 18.639], [4.984, 4.551, 20.656], [6.734, 2.148, 22.668], [6.733, 9.84, 22.613], [4.983, 8.546, 22.241], [4.841, 7.37, 16.793], [8.482, 1.829, 20.851], [3.232, 0.713, 21.142], [4.241, 9.515, 13.382], [1.482, 7.078, 20.85], [2.656, 6.985, 16.345], [10.232, 5.964, 21.142], [4.984, 3.297, 22.24], [5.06, 0.572, 18.439], [10.243, 5.756, 19.116], [6.241, 2.91, 17.083], [8.676, 10.477, 16.961], [7.914, 8.149, 15.843], [8.65, 7.164, 11.06], [8.486, 1.756, 18.052], [10.482, 2.548, 11.574], [4.24, 2.989, 15.07], [2.847, 8.712, 17.501], [6.724, 9.424, 12.53], [4.288, 8.883, 16.555], [2.311, 4.79, 12.604], [9.192, 0.184, 13.136], [7.18, 3.326, 18.348], [7.313, 7.858, 14.456], [1.269, 3.117, 14.316]]}, "structure_after_r2SCAN": {"cell_angstrom": [10.5, 10.5, 28.0], "elements": "O O Si O O O O O O Si Si Si Si O O Si O Si O O O Si Si O O Si O O Si O O O O Si O Si Si O O Si O O O O O O O O Si O O O Si O O O O Si Si Si Si O Si Si O O O O O Si O O Hf O O Hf O Hf Hf O O O Hf Hf O O Hf O Hf O Hf O O O Hf O Hf O O O O O Hf O O O O O O O O O O O O O O O O Hf O O Hf Hf O O O Hf O O Hf Hf O O O Hf O O Hf Hf O Hf Hf Hf Sc O Be O O O Sc Be O O Be Be O Be O Be O", "tags": "11001001010010001110111011101010100111100110100101100101011000010011101021212121212121112222221211111221222211121111211111121122221122221221212211111111111111111", "positions_angstrom": [[1.149, 2.189, 10.544], [4.366, 8.432, 9.974], [0.344, 5.976, 6.258], [9.718, 9.804, 5.447], [2.074, 6.641, 10.777], [4.152, 6.838, 7.945], [7.251, 0.693, 5.331], [0.395, 5.488, 14.205], [0.529, 8.757, 7.565], [6.162, 1.148, 10.908], [0.458, 9.596, 8.938], [3.5, 6.407, 6.518], [4.139, 3.03, 9.309], [6.832, 5.11, 6.808], [0.654, 3.058, 7.99], [5.507, 4.121, 6.677], [6.803, 0.099, 9.805], [9.426, 8.566, 11.249], [8.157, 5.315, 9.256], [6.113, 8.684, 7.951], [2.96, 2.128, 8.653], [3.061, 5.406, 11.232], [7.68, 6.102, 10.532], [4.323, 5.068, 6.061], [10.504, 10.24, 13.994], [1.825, 8.191, 11.222], [3.763, 5.488, 15.389], [5.189, 3.599, 8.185], [1.358, 2.012, 8.994], [5.562, 2.706, 5.805], [7.296, 5.138, 11.747], [8.28, 10.356, 7.534], [7.202, 2.188, 11.6], [6.818, 10.139, 8.218], [4.544, 0.043, 5.415], [8.211, 2.213, 12.867], [5.016, 4.504, 15.187], [5.76, 0.19, 12.184], [9.618, 9.271, 9.807], [5.759, 1.071, 5.968], [3.595, 9.379, 7.565], [5.816, 8.255, 12.16], [4.972, 2.047, 10.312], [9.48, 6.137, 7.188], [8.032, 0.937, 13.903], [8.721, 3.647, 7.538], [3.735, 7.748, 5.556], [1.698, 9.12, 9.9], [0.486, 8.895, 5.931], [3.434, 4.276, 10.124], [6.388, 6.894, 9.998], [1.92, 6.02, 6.736], [4.563, 8.34, 8.369], [10.568, 3.934, 12.163], [1.916, 9.595, 5.486], [4.427, 6.196, 11.581], [0.292, 7.362, 5.362], [5.213, 7.426, 10.938], [7.402, 5.062, 13.348], [8.717, 0.44, 6.063], [3.476, 9.358, 5.937], [0.119, 4.393, 5.779], [10.071, 3.192, 6.774], [1.095, 4.319, 13.295], [9.642, 1.796, 6.061], [0.574, 0.648, 8.561], [2.863, 8.769, 12.372], [9.609, 1.6, 12.267], [8.139, 3.628, 13.659], [8.234, 5.179, 7.675], [8.496, 9.486, 12.236], [5.866, 0.78, 7.564], [7.152, 6.012, 21.095], [5.673, 10.091, 16.645], [5.403, 7.126, 20.804], [2.743, 2.208, 15.48], [7.15, 4.639, 22.567], [5.354, 4.463, 18.534], [1.904, 3.348, 22.195], [5.9, 4.967, 13.931], [3.654, 4.64, 22.566], [8.058, 6.411, 14.004], [8.903, 8.599, 22.191], [10.277, 6.601, 15.594], [1.906, 9.854, 20.609], [0.366, 8.312, 11.953], [7.482, 10.47, 15.646], [2.441, 3.137, 17.184], [3.652, 6.012, 21.093], [3.652, 9.889, 22.567], [10.653, 0.766, 21.091], [10.653, 4.642, 22.568], [3.653, 2.198, 22.622], [7.153, 7.448, 22.62], [1.908, 10.046, 18.321], [1.904, 4.603, 20.612], [1.673, 9.788, 14.712], [10.293, 3.386, 18.09], [7.353, 1.814, 16.353], [0.455, 8.609, 18.215], [8.836, 5.838, 16.817], [8.901, 4.604, 20.612], [8.903, 3.348, 22.195], [6.018, 4.594, 16.533], [10.653, 2.2, 22.619], [3.652, 7.448, 22.618], [5.403, 1.877, 20.805], [10.653, 7.451, 22.619], [1.293, 7.924, 15.371], [1.839, 0.407, 16.382], [3.807, 8.606, 15.043], [8.901, 9.853, 20.607], [7.602, 8.337, 18.422], [10.549, 0.622, 18.959], [6.984, 5.793, 18.869], [3.546, 0.584, 18.992], [8.902, 7.128, 20.804], [3.587, 5.398, 18.682], [7.414, 0.666, 18.999], [8.967, 4.807, 18.538], [6.633, 9.148, 14.142], [3.229, 0.503, 14.07], [1.629, 4.504, 18.327], [7.152, 0.763, 21.095], [1.337, 5.868, 16.813], [5.268, 2.582, 17.95], [10.652, 9.892, 22.561], [1.904, 8.599, 22.191], [5.402, 9.85, 20.61], [1.904, 1.88, 20.804], [7.112, 7.052, 17.134], [9.238, 9.425, 18.597], [5.404, 4.601, 20.61], [7.154, 2.198, 22.621], [7.153, 9.89, 22.566], [5.403, 8.596, 22.194], [5.217, 7.378, 16.735], [8.902, 1.879, 20.804], [3.652, 0.763, 21.096], [4.445, 9.509, 13.354], [1.902, 7.128, 20.803], [3.0, 7.039, 16.317], [10.652, 6.014, 21.096], [5.404, 3.347, 22.193], [5.468, 0.613, 18.403], [10.643, 5.789, 19.074], [6.614, 2.923, 17.059], [9.04, 10.482, 16.897], [8.265, 8.177, 15.746], [8.774, 7.127, 11.072], [8.88, 1.792, 17.948], [10.645, 2.551, 11.568], [4.519, 2.975, 15.072], [3.251, 8.714, 17.522], [6.892, 9.434, 12.535], [4.652, 8.885, 16.553], [2.504, 4.805, 12.618], [9.363, 0.203, 13.093], [7.592, 3.365, 18.267], [7.581, 7.851, 14.396], [1.498, 3.1, 14.318]]}, "run_times": ["melt and quench of 2 cells with the learned potential PET-MAD, 64 runs (161 atoms): 1,920 to 4,810 s each on 4 vCPUs (AMD EPYC, Intel Xeon).", "r²SCAN relaxation, 128 runs (161 atoms): 111 to 1,269 s each on 16 vCPUs (AMD EPYC, Intel Xeon).", "HSE06 single point, 4 runs (161 atoms): 605 to 812 s each on 16 vCPUs (AMD EPYC, Intel Xeon)."]}